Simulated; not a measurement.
{"defect": "O in place of C", "passivant": "H", "place": "0.9 Å into the 4H-SiC from interface 1, the Si face, (0001), of 4H-SiC under nitrided SiO₂", "stack": "nitrided SiO₂ on the polar faces of 4H-SiC", "series": ["H beside O on the C site of 4H-SiC in a stack of nitrided SiO₂ on the polar faces of 4H-SiC, by its depth at interface 1, the Si face, (0001), of 4H-SiC under nitrided SiO₂"], "model": "The clean cell has 283 atoms and is 11.1 × 11.1 Å in the plane. It repeats 15 Å of 4H-SiC and 12 Å of amorphous SiO₂, with no vacuum. In the plane the 4H-SiC has r²SCAN's lattice constant (a = 3.078 Å). The film is one small, fully bonded network of about 2.3 g/cm³, which stands in for the glass. It has five N atoms near interface 1, but its band edges and permittivity are taken as the pure oxide's. Interface 1 has six Si–O and five Si–N bonds to the film, with one C adatom on three Si. Interface 2 has three C–Si and three C–O bonds to the film, with eight threefold N atoms in place of C. The cell is one of 48 networks that were annealed by switching bonds under a model of springs, with three H atoms on chosen sorts of site. The learned potential PET-MAD relaxed the lowest, and r²SCAN chose among eight for a low energy, a clean gap, a small field in the channel and a usual density. The cell was aged until 47 anneals and pushes with PET-MAD proposed nothing that r²SCAN put 0.01 eV lower. r²SCAN then relaxed its atoms and its period. A real interface has many local structures, and this is only one.", "method": "Plane-wave PAW DFT in our DFT code, with waves that fade out about a cutoff of 510 eV and end at 561, the one k-point (¼, ¼, ¼) and 0.01 eV of Gaussian smearing. The meta-GGA r²SCAN and the screened hybrid HSE06 each relaxed all the atoms, at a fixed lattice. The learned potential PET-MAD, which knows no charge, relaxed 52 starts of the bare defect and 86 with the passivant, and proposed their forms. Rough neutral single points, and then the relaxed states' orbitals, suggested which charges could be stable with the Fermi level between about -1.6 and 4.7 eV on HSE06's scale below. No charge past ±4 was tried, nor past ±2 in a cell that differs from the clean one only by an O atom or an added H. r²SCAN relaxed the likeliest forms, and any that were built by rule, with the charge +2, +1, 0, −1 or −2 when bare and +3, +2, +1, 0 or −1 with the passivant. In each charge that the bare defect or the passivated one held, it also relaxed any new form among the lowest two that another learned potential found from those forms and 32 or more distortions. For the bare and the passivated defect that search had two rounds, whose starts and forms are counted together, repeats included. The second had more and other distortions, and handed up to twice as many forms to r²SCAN. Since the first binding energies suggested that the two cells had settled differently, each was then also started from the other's stable states, with the passivant taken out or put in as ions. HSE06 relaxed the lowest of them, and further starts. Each charge's lowest state was then solved again with a free spin and a search for lower electronic states. A charge counts only if it stays at the defect, and its periodic images are removed by this study's own solution of Komsa and Pasquarello's model for layered dielectrics. The single points are only of the charges that HSE06 holds. So small a cell can't show a shallow level. A layer's band edges are calculated apart, in the same functional on a k-mesh, and lined up by the potential at its inner atoms. They are the bulk material's, and lack a thin layer's confinement, though a monolayer's are those of the lone sheet. A crystal's have r²SCAN's shift from spin–orbit coupling, which nothing else has, and a glass's lie in the tails of its bands. No energy has vibrations or temperature.", "known_errors": "Against 10 measured activation energies of H₂'s reaction with dangling bonds and of the H's loss, with zero-point terms, HSE06 was 0.35 eV off on average (16% of their size). That missed our marks, but beat predicting no change between like cases. The others' mean misses were: HISS 0.36 eV (17%), r²SCAN 0.39 eV (18%). At the Si and Ge of a channel, its barriers counted from H₂ in the gas were on average 0.33 eV too low (21%), and its energies to free an H atom 0.48 eV too high (18%). Some of the measured barriers count from H₂ dissolved in the oxide, which could move that first error by 0.1 eV (6%) either way. Those are all in Si, SiGe, SiC or SiO₂, and no other material's, passivant's or step's energy was checked. r²SCAN's anharmonic X–H stretches were on average 2.6% from 12 measured ones, some of them on free surfaces. That failed our check, as it did no better between like cases than predicting no change. Against 10 measured levels of dangling bonds at Si and SiC under SiO₂, HSE06 was 0.58 eV off on average (28% of the gap). That failed our check, as it did no better between like cases than predicting no change. On Si its +1/0 levels were on average 0.31 eV too low (28%), and its 0/−1 levels 0.13 eV too high (12%). On SiC those of a C adatom over a second-layer C, which may not be the measured centre, were 2.01 eV too high (62%). On the hollow site, which was tried afterwards, its +1/0 level was 0.43 eV too low (13%), and its 0/−1 level 0.92 eV too high (28%). Against 46 measured levels of main-group defects in bulk crystals, placed in the middle of such stacks' channels, HSE06 gave a value for 43, and was 0.13 eV off on average (7% of the gap). That missed our marks, but beat predicting no change between like cases. Against 24 measured levels of transition metals placed likewise, HSE06 was 0.18 eV off on average (13% of the gap). That passed our check. Against 9 measured levels in insulators, which are less surely assigned, HSE06 gave a value for 7, and was 0.54 eV off on average (8% of the insulator's calculated gap), mostly too low. That missed our marks, but beat predicting no change between like cases. Against 36 measured valence offsets at insulators, HSE06 was 0.73 eV off on average (36% of their size), mostly too low. That missed our marks, but beat predicting no change between like cases. HSE06's isotropic hyperfine couplings were a median of 22% from 9 measured ones. That missed our marks, but beat predicting no change between like cases. A 4×4 k-mesh moved r²SCAN's formation energies of seven defects by up to 0.03 eV (about 1%) in a stack on Si that is 12 Å wide, and a Si vacancy's by 0.18 eV (about 5%) in one of 11 Å. The search for forms had one round unless the method says two, and it can miss a lower one, above all in a glass. After one round, a harder search put some charge over 0.1 eV lower in r²SCAN in 18 of 70 random defects, by 0.55 eV on average (19% of those formation energies) and up to 1.3. After two, a third round did so in 8 of 50 others, by 0.47 eV on average (23% of those formation energies) and up to 1.0. A state with fewer than two unpaired electrons had our DFT code's light search for lower electronic states, and its standard one lowered none of 180 such states. In 139 defects, VASP's r²SCAN levels on the same structures differed by 0.02 eV on average (0.8% of the first layer's HSE06 gap). In 73 cases drawn at random, a wider search from another seed found a passivated form over 0.1 eV lower in r²SCAN for 21, by up to 3.44 eV (74% of its binding energy). In 69 cases, VASP's r²SCAN binding energy on the same structures differed by 0.03 eV on average (0.5%).", "notes": ["The lone interstitial: In HSE06's charge +1 it brings the new bonds Si106–H284 and C121–H284. In HSE06's charge −1 it brings the new bonds Si76–H284, Si81–H284, Si87–H284 and Si116–H284.", "Bare: At a level outside the gap of 4H-SiC, one of the two charges would in time give its carrier to those bands. It stays at the defect here, since this thin cell's gap is wider or its own atoms hold it.", "The interstitial H that some binding energies count from isn't at the named place in every charge. In HSE06 its charge −1 lies 7.1 Å into the 4H-SiC."], "conventions": "Edges, levels and orbitals count from each functional's own valence edge of 4H-SiC, where that layer comes nearest to the bare defect, though a lone interstitial inside that layer counts from the edge at its own place. A built-in field makes that edge vary with depth, which moves any energy that changes the charge. A binding energy is what it takes to remove the passivant, and a reaction energy is negative where passivation gives energy off. An energy at an edge or at mid-gap has the Fermi level there in 4H-SiC, and each defect in its lowest held charge. Atoms keep their numbers in the clean stack, added ones follow those, and z runs across the layers. Each near atom is at its periodic image nearest the defect, so a bond may cross the cell's edge. An IAO charge is an atom's charge in our DFT code's intrinsic atomic orbitals.", "band_edges_eV": {"HSE06": {"4H-SiC": {"valence": 0.0, "conduction": 3.13}, "amorphous SiO₂": {"valence": -2.55, "conduction": 4.92}}, "HISS": {"4H-SiC": {"valence": 0.0, "conduction": 3.67}, "amorphous SiO₂": {"valence": -2.93, "conduction": 5.61}}, "TASK": {"4H-SiC": {"valence": 0.0, "conduction": 2.96}, "amorphous SiO₂": {"valence": -2.38, "conduction": 6.12}}, "r²SCAN": {"4H-SiC": {"valence": 0.0, "conduction": 2.6}, "amorphous SiO₂": {"valence": -2.12, "conduction": 4.25}}, "G₀W₀ from HSE06, in the bulk crystal, on HSE06's scale, with no like correction to the defect's levels": {"known_error": "G₀W₀'s edges aren't shown to be better than the hybrids'. It has no vertex terms or vibrations, its gap of Si is 1.41 eV, or 26% over the 1.12 measured at room temperature, and a start from r²SCAN made seven crystals' gaps 6 to 15% narrower.", "4H-SiC": {"valence": -0.68, "conduction": 3.01}}}, "binding_energy_eV": {"against a free H atom": {"with both in charge +2": {"HSE06": 1.46, "HISS": 1.45, "r²SCAN": 1.48}, "with both in charge +1": {"HSE06": 2.78, "HISS": 2.78, "r²SCAN": 2.75}, "with both in charge 0": {"HSE06": 2.04, "HISS": 2.12, "r²SCAN": 2.22}, "with both in charge −1": {"HSE06": 3.05, "HISS": 3.13, "r²SCAN": 3.03}, "at the valence edge": {"HSE06": 2.37, "HISS": 2.6, "r²SCAN": 1.99}, "at mid-gap": {"HSE06": 2.5, "HISS": 2.45, "r²SCAN": 2.63}, "at the conduction edge": {"HSE06": 2.43, "HISS": 2.63, "r²SCAN": 2.52}}, "against interstitial H, as found at one place 4.9 Å into the 4H-SiC": {"at mid-gap, where HSE06 gives that the charge +1": {"HSE06": 2.42, "r²SCAN": 2.61}, "at the conduction edge, where HSE06 gives that the charge −1": {"HSE06": 1.2, "r²SCAN": 1.37}}}, "reaction_energy_at_mid-gap_eV": {"exchanging atoms with H₂ molecules": {"HSE06": -0.24, "HISS": -0.19, "r²SCAN": -0.29}}, "effect on the gap of 4H-SiC": {"bare, it has a deep level in the gap; with the passivant, it has a deep level in the gap": ["HSE06", "HISS", "TASK", "r²SCAN"]}, "lowest_held_charges_as_the_Fermi_level_rises_through_that_gap": {"bare": {"HSE06": ["+2", "+1", "0"], "HISS": ["+2", "+1", "0"], "TASK": ["+2", "+1", "0"], "r²SCAN": ["+2", "+1", "0"]}, "passivated": {"HSE06": ["+3", "+1", "−1"], "HISS": ["+3", "+1", "0", "−1"], "TASK": ["+3", "+1", "−1"], "r²SCAN": ["+3", "+1", "0", "−1"]}}, "charge_transition_levels_eV": {"bare": {"+2/+1": {"HSE06": 1.84, "HISS": 2.17, "TASK": 1.65, "r²SCAN": 1.42}, "+1/0": {"HSE06": 2.03, "HISS": 2.45, "TASK": 1.82, "r²SCAN": 1.7}, "0/−1, which are never the lowest together in HSE06": {"HSE06": 3.76, "HISS": 4.17, "TASK": 3.21, "r²SCAN": 3.11}, "0/−2": {"HSE06": 3.47, "HISS": 3.96, "TASK": 3.08, "r²SCAN": 2.95}, "−1/−2, which are never the lowest together in HSE06": {"HSE06": 3.18, "HISS": 3.75, "TASK": 2.95, "r²SCAN": 2.78}}, "passivated": {"+3/+2, which are never the lowest together in HSE06": {"HSE06": 0.91, "HISS": 1.15, "r²SCAN": 0.52}, "+3/+1": {"HISS": 0.99, "TASK": 0.34, "r²SCAN": 0.33}, "+2/+1, which are never the lowest together in HSE06": {"HSE06": 0.52, "HISS": 0.83, "TASK": 0.0, "r²SCAN": 0.15}, "+1/0, which are never the lowest together in HSE06": {"HSE06": 2.77, "HISS": 3.11, "TASK": 2.42, "r²SCAN": 2.23}, "+1/−1": {"HSE06": 2.76, "HISS": 3.14, "TASK": 2.35, "r²SCAN": 2.27}, "0/−1, which are never the lowest together in HSE06": {"HSE06": 2.75, "HISS": 3.17, "TASK": 2.28, "r²SCAN": 2.3}}}, "agreement_of_the_functionals": {"spread_of_the_binding_energy_at_mid-gap": "0.18 eV, or 7% of HSE06's binding energy", "all_give_the_reaction_with_the_elements_one_sign": true}, "bare_at_mid-gap_in_HSE06": [{"charge": "+2", "net_spin_moment_mu_B": 0, "atoms": [{"atom": "O284", "bonds_angstrom": {"Si174": 1.834, "Si141": 1.841, "Si172": 1.896}, "bond_angles_degrees": [112.7, 114.9, 119.3], "iao_charge": -0.8}], "new_bonds_angstrom": {"Si141–O284": 1.84, "Si172–O284": 1.9, "Si174–O284": 1.83}, "largest_move_of_a_host_atom_angstrom": {"within 5 Å": 0.55, "beyond": 0.18}, "localised_orbitals": [{"eV": 2.16, "spin": "both", "filling": 0.0, "share_on_the_near_atoms": 0.57, "largest_shares": {"Si171": 0.26, "C153": 0.05, "C155": 0.05, "O284": 0.05}}], "included_correction_for_periodic_images_eV": 0.35}], "passivated_in_HSE06": [{"charge": "+3", "net_spin_moment_mu_B": 0, "atoms": [{"atom": "O284", "bonds_angstrom": {"Si174": 1.838, "Si172": 1.879, "Si141": 1.879}, "bond_angles_degrees": [111.9, 115.3, 117.8], "iao_charge": -0.79}, {"atom": "H285", "bonds_angstrom": {"N189": 1.039}, "iao_charge": 0.34}], "new_bonds_angstrom": {"Si141–O284": 1.88, "Si172–O284": 1.88, "Si174–O284": 1.84, "N189–H285": 1.04}, "largest_move_of_a_host_atom_angstrom": {"within 5 Å": 0.49, "beyond": 0.19}, "localised_orbitals": [{"eV": 1.41, "spin": "both", "filling": 0.0, "share_on_the_near_atoms": 0.62, "largest_shares": {"Si171": 0.32, "O284": 0.07, "C153": 0.06, "C155": 0.06}}], "included_correction_for_periodic_images_eV": 0.92}, {"charge": "+2", "net_spin_moment_mu_B": 1, "atoms": [{"atom": "O284", "bonds_angstrom": {"Si174": 1.812, "Si141": 1.817, "Si172": 1.846}, "bond_angles_degrees": [115.3, 117.0, 122.1], "iao_charge": -0.8}, {"atom": "H285", "bonds_angstrom": {"N189": 1.031}, "iao_charge": 0.34}, {"atom": "Si171", "bonds_angstrom": {"C155": 1.84, "C153": 1.844, "N189": 1.89}, "bond_angles_degrees": [109.4, 113.5, 118.9], "iao_charge": 0.83, "iao_charge_in_the_clean_stack": 1.16}], "new_bonds_angstrom": {"Si141–O284": 1.82, "Si172–O284": 1.85, "Si174–O284": 1.81, "N189–H285": 1.03}, "largest_move_of_a_host_atom_angstrom": {"within 5 Å": 0.4, "beyond": 0.2}, "hirshfeld_spins": {"Si171": 0.45, "O284": 0.08}, "hyperfine_couplings_MHz": [{"atom": "Si171", "isotope": "Si-29", "isotropic": -587.9, "principal_values": [-733.7, -516.0, -514.0]}, {"atom": "O284", "isotope": "O-17", "isotropic": -92.9, "principal_values": [-115.5, -81.7, -81.6]}, {"atom": "N189", "isotope": "N-14", "isotropic": 29.7, "principal_values": [27.5, 27.8, 33.8]}, {"atom": "C153", "isotope": "C-13", "isotropic": 19.1, "principal_values": [12.6, 13.2, 31.4]}], "localised_orbitals": [{"eV": 0.27, "spin": "up", "filling": 1.0, "share_on_the_near_atoms": 0.76, "largest_shares": {"Si171": 0.4, "O284": 0.1, "C155": 0.08, "C153": 0.08}}, {"eV": 2.33, "spin": "down", "filling": 0.0, "share_on_the_near_atoms": 0.61, "largest_shares": {"Si171": 0.27, "O284": 0.08, "C153": 0.05, "C155": 0.05}}], "included_correction_for_periodic_images_eV": 0.41}, {"charge": "+1", "net_spin_moment_mu_B": 0, "atoms": [{"atom": "O284", "bonds_angstrom": {"Si141": 1.791, "Si174": 1.83, "Si172": 1.89}, "bond_angles_degrees": [114.0, 115.9, 119.7], "iao_charge": -0.8}, {"atom": "H285", "bonds_angstrom": {"N189": 1.006}, "iao_charge": 0.31}, {"atom": "N189", "bonds_angstrom": {"H285": 1.006, "Si211": 1.679, "Si171": 1.763}, "bond_angles_degrees": [114.8, 120.9, 121.3], "iao_charge": -1.02, "iao_charge_in_the_clean_stack": -1.1}, {"atom": "Si195", "bonds_angstrom": {"O238": 1.623, "O255": 1.641, "N185": 1.784, "Si171": 2.427}, "bond_angles_degrees": [98.0, 99.6, 103.4, 109.1, 119.0, 125.7], "iao_charge": 1.36, "iao_charge_in_the_clean_stack": 1.66}], "new_bonds_angstrom": {"Si141–O284": 1.79, "Si171–Si195": 2.43, "Si172–O284": 1.89, "Si174–O284": 1.83, "N189–H285": 1.01}, "broken_bonds_angstrom": {"N189–Si195": 2.91}, "largest_move_of_a_host_atom_angstrom": {"within 5 Å": 1.41, "beyond": 0.51}, "included_correction_for_periodic_images_eV": 0.07, "near_atoms_angstrom": {"Si171": [-0.52, -0.26, 0.03], "N189": [-0.57, -1.18, 1.53], "Si195": [0.01, 1.66, 1.42], "O284": [-0.07, 2.19, -1.47], "H285": [-0.16, -2.1, 1.59], "O241": [2.44, -0.95, 1.09], "O255": [1.27, 2.48, 0.76], "Si174": [1.61, 2.43, -0.8], "Si168": [0.08, -2.98, -0.77], "N185": [-1.4, 2.69, 1.04], "C161": [2.8, 1.09, -1.24], "Si211": [-1.71, -0.85, 2.72], "O238": [0.55, 1.61, 2.95], "Si172": [-1.45, 3.17, -0.62], "Si141": [-0.12, 1.94, -3.24], "C181": [-1.46, -3.51, 0.52], "C128": [1.14, -3.73], "H182": [-1.49, -3.61, 1.6], "O254": [1.72, -2.77, 3.16], "O234": [-1.25, -1.27, 4.21], "C162": [2.03, 4.12, -1.36], "C131": [0.31, 3.65, -3.82]}}, {"charge": "0", "net_spin_moment_mu_B": 1, "atoms": [{"atom": "O284", "bonds_angstrom": {"Si141": 1.665, "Si174": 1.673}, "bond_angles_degrees": [123.7], "iao_charge": -0.9}, {"atom": "H285", "bonds_angstrom": {"N189": 1.007}, "iao_charge": 0.3}, {"atom": "Si172", "bonds_angstrom": {"N185": 1.731, "C165": 1.861, "C151": 1.865}, "bond_angles_degrees": [111.1, 115.4, 130.8], "iao_charge": 0.96, "iao_charge_in_the_clean_stack": 1.17}, {"atom": "N189", "bonds_angstrom": {"H285": 1.007, "Si211": 1.68, "Si171": 1.776}, "bond_angles_degrees": [112.8, 119.2, 125.0], "iao_charge": -1.03, "iao_charge_in_the_clean_stack": -1.1}, {"atom": "Si195", "bonds_angstrom": {"O255": 1.622, "O238": 1.632, "N185": 1.762, "Si171": 2.413}, "bond_angles_degrees": [100.5, 102.9, 109.6, 109.6, 112.5, 121.6], "iao_charge": 1.35, "iao_charge_in_the_clean_stack": 1.66}], "new_bonds_angstrom": {"Si141–O284": 1.67, "Si171–Si195": 2.41, "Si174–O284": 1.67, "N189–H285": 1.01}, "broken_bonds_angstrom": {"N189–Si195": 2.89}, "largest_move_of_a_host_atom_angstrom": {"within 5 Å": 1.32, "beyond": 0.53}, "hirshfeld_spins": {"Si172": 0.38, "Si166": 0.08, "Si180": 0.07}, "hyperfine_couplings_MHz": [{"atom": "Si172", "isotope": "Si-29", "isotropic": -307.7, "principal_values": [-417.8, -252.9, -252.4]}, {"atom": "C151", "isotope": "C-13", "isotropic": 50.4, "principal_values": [45.7, 46.2, 59.4]}, {"atom": "C165", "isotope": "C-13", "isotropic": 38.9, "principal_values": [35.0, 35.2, 46.6]}, {"atom": "N185", "isotope": "N-14", "isotropic": 19.6, "principal_values": [17.5, 17.8, 23.3]}], "localised_orbitals": [{"eV": 1.6, "spin": "up", "filling": 1.0, "share_on_the_near_atoms": 0.4, "largest_shares": {"Si172": 0.35, "C151": 0.07, "N185": 0.07, "C165": 0.06}}], "included_correction_for_periodic_images_eV": 0.0}, {"charge": "−1", "net_spin_moment_mu_B": 0, "atoms": [{"atom": "O284", "bonds_angstrom": {"Si141": 1.618, "Si174": 1.63}, "bond_angles_degrees": [136.1], "iao_charge": -0.92}, {"atom": "H285", "bonds_angstrom": {"Si171": 1.444}, "iao_charge": -0.15}], "new_bonds_angstrom": {"Si141–O284": 1.62, "Si171–H285": 1.44, "Si174–O284": 1.63}, "largest_move_of_a_host_atom_angstrom": {"within 5 Å": 0.95, "beyond": 0.25}, "localised_orbitals": [{"eV": 2.1, "spin": "both", "filling": 1.0, "share_on_the_near_atoms": 0.49, "largest_shares": {"Si172": 0.33, "Si166": 0.09, "C151": 0.08, "C165": 0.05}}], "included_correction_for_periodic_images_eV": 0.11}], "hydrogen's_vibrations_in_r²SCAN": {"charge": "+1", "stretches_with_only_that_bond's_atoms_moving_per_cm": [{"bond": "N189–H285", "length_angstrom": 1.008, "with_H": {"harmonic": 3567, "anharmonic_fundamental": 3412}, "with_D": {"harmonic": 2607, "anharmonic_fundamental": 2523}}], "harmonic_modes_of_its_H_with_all_other_atoms_held_per_cm": [449, 1098, 3457], "their_zero_point_energy_eV": {"H": 0.31, "D": 0.219}}, "higher_forms_with_the_passivant": {"charge +3": {"r²SCAN": [{"eV_higher": 0.8, "net_spin_moment_mu_B": 0, "new_bonds_angstrom": {"Si141–O284": 1.97, "Si172–O284": 1.9, "Si174–O284": 1.77, "Si195–O278": 1.94, "O255–H285": 0.98}}, {"eV_higher": 1.33, "net_spin_moment_mu_B": 0, "new_bonds_angstrom": {"Si141–O284": 1.87, "C153–H285": 1.1, "Si172–O284": 1.88, "Si174–O284": 1.83, "Si179–H285": 1.81}, "broken_bonds_angstrom": {"C153–Si179": 2.67}}, {"eV_higher": 2.04, "net_spin_moment_mu_B": 0, "new_bonds_angstrom": {"Si141–O284": 1.89, "Si174–O284": 1.91, "O284–H285": 0.99}}]}, "charge +2": {"r²SCAN": [{"eV_higher": 0.31, "net_spin_moment_mu_B": 1, "new_bonds_angstrom": {"Si141–O284": 1.84, "Si172–O284": 1.81, "Si174–O284": 1.83, "N185–H285": 1.03}}, {"eV_higher": 0.69, "net_spin_moment_mu_B": 1, "new_bonds_angstrom": {"Si141–O284": 1.83, "C153–H285": 1.1, "Si171–Si178": 2.56, "Si172–O284": 1.87, "Si174–O284": 1.83}, "broken_bonds_angstrom": {"C153–Si178": 2.68}}, {"eV_higher": 0.76, "net_spin_moment_mu_B": 1, "new_bonds_angstrom": {"Si141–O284": 1.83, "C153–H285": 1.1, "Si171–Si178": 2.45, "Si172–O284": 1.9, "Si174–O284": 1.81}, "broken_bonds_angstrom": {"C153–Si178": 2.75}}, {"eV_higher": 1.22, "net_spin_moment_mu_B": 1, "new_bonds_angstrom": {"Si141–O284": 1.86, "Si172–O284": 1.87, "Si174–O284": 1.76, "Si195–O278": 2.03, "O255–H285": 0.98}}, {"eV_higher": 1.38, "net_spin_moment_mu_B": 1, "new_bonds_angstrom": {"Si141–O284": 1.79, "C153–H285": 1.11, "Si172–O284": 1.87, "Si174–O284": 1.83}, "broken_bonds_angstrom": {"Si138–C153": 2.9}}]}, "charge +1": {"HSE06": [{"eV_higher": 0.17, "net_spin_moment_mu_B": 0, "new_bonds_angstrom": {"Si141–O284": 1.77, "Si171–H285": 1.41, "Si172–O284": 1.85, "Si174–O284": 1.83}}], "r²SCAN": [{"eV_higher": 0.15, "net_spin_moment_mu_B": 0, "new_bonds_angstrom": {"Si141–O284": 1.77, "Si171–H285": 1.41, "Si172–O284": 1.85, "Si174–O284": 1.83}}, {"eV_higher": 0.48, "net_spin_moment_mu_B": 0, "new_bonds_angstrom": {"Si141–O284": 1.81, "C153–H285": 1.07, "Si171–Si178": 2.29, "Si172–O284": 1.92, "Si174–O284": 1.79}, "broken_bonds_angstrom": {"C153–Si178": 2.91}}, {"eV_higher": 0.61, "net_spin_moment_mu_B": 0, "new_bonds_angstrom": {"Si141–H285": 1.63, "Si171–O284": 1.71, "Si172–O284": 1.71, "Si174–H285": 1.55}}, {"eV_higher": 0.72, "net_spin_moment_mu_B": 0, "new_bonds_angstrom": {"Si141–O284": 1.8, "Si171–O284": 1.85, "Si172–H285": 1.4, "Si174–O284": 1.82}}, {"eV_higher": 1.11, "net_spin_moment_mu_B": 0, "new_bonds_angstrom": {"Si141–Si174": 2.57, "Si171–O284": 1.69, "Si172–O284": 1.66, "N185–H285": 1.03}}, {"eV_higher": 1.24, "net_spin_moment_mu_B": 0, "new_bonds_angstrom": {"Si141–Si174": 2.56, "Si171–O284": 1.65, "Si172–O284": 1.7, "N189–H285": 1.03}}, {"eV_higher": 1.51, "net_spin_moment_mu_B": 0, "new_bonds_angstrom": {"Si141–Si174": 2.55, "Si171–O284": 1.69, "Si172–O284": 1.69, "N186–H285": 1.03}}, {"eV_higher": 1.83, "net_spin_moment_mu_B": 0, "new_bonds_angstrom": {"Si141–Si174": 2.48, "Si171–O284": 1.75, "Si172–O284": 1.77, "Si174–O284": 2.09, "O255–H285": 0.97}}, {"eV_higher": 2.96, "net_spin_moment_mu_B": 0, "new_bonds_angstrom": {"Si138–H285": 1.78, "Si141–O284": 1.76, "C153–H285": 1.12, "Si172–O284": 1.85, "Si174–O284": 1.87}, "broken_bonds_angstrom": {"Si138–C153": 2.76}}]}, "charge 0": {"HSE06": [{"eV_higher": 0.05, "net_spin_moment_mu_B": 1, "new_bonds_angstrom": {"Si141–O284": 1.63, "Si171–H285": 1.44, "Si174–O284": 1.64}}], "r²SCAN": [{"eV_higher": 0.3, "net_spin_moment_mu_B": 1, "new_bonds_angstrom": {"Si141–O284": 1.67, "C153–H285": 1.08, "Si171–Si178": 2.3, "Si174–O284": 1.65}, "broken_bonds_angstrom": {"C153–Si178": 2.97}}, {"eV_higher": 0.42, "net_spin_moment_mu_B": 1, "new_bonds_angstrom": {"Si141–O284": 1.65, "Si171–H285": 1.44, "Si172–O284": 1.66}}]}, "charge −1": {"HSE06": [{"eV_higher": 0.03, "net_spin_moment_mu_B": 0, "new_bonds_angstrom": {"Si141–O284": 1.65, "Si171–Si195": 2.41, "Si174–O284": 1.66, "N189–H285": 1.01}, "broken_bonds_angstrom": {"N189–Si195": 2.89}}], "r²SCAN": [{"eV_higher": 0.06, "net_spin_moment_mu_B": 0, "new_bonds_angstrom": {"Si141–O284": 1.66, "Si171–Si195": 2.41, "Si174–O284": 1.67, "N189–H285": 1.01}, "broken_bonds_angstrom": {"N189–Si195": 2.88}}, {"eV_higher": 0.26, "net_spin_moment_mu_B": 0, "new_bonds_angstrom": {"Si141–O284": 1.65, "C153–H285": 1.08, "Si166–Si172": 2.36, "Si171–Si178": 2.3, "Si174–O284": 1.65}, "broken_bonds_angstrom": {"C153–Si178": 2.99}}, {"eV_higher": 0.69, "net_spin_moment_mu_B": 0, "new_bonds_angstrom": {"Si141–O284": 1.64, "Si171–H285": 1.45, "Si172–O284": 1.66}}, {"eV_higher": 0.98, "net_spin_moment_mu_B": 0, "new_bonds_angstrom": {"Si141–O284": 1.79, "C153–H285": 1.12, "Si171–Si178": 2.32, "Si172–O284": 1.88, "Si174–O284": 1.82}, "broken_bonds_angstrom": {"C153–Si178": 3.01, "C160–Si178": 2.92}}, {"eV_higher": 1.19, "net_spin_moment_mu_B": 0, "new_bonds_angstrom": {"Si141–O284": 1.64, "Si171–Si195": 2.25, "Si174–O284": 1.66, "N185–H285": 1.03}}, {"eV_higher": 1.86, "net_spin_moment_mu_B": 0, "new_bonds_angstrom": {"Si141–O284": 1.65, "Si171–Si195": 2.24, "Si174–O284": 1.65, "O255–H285": 0.98}}]}}, "run_times": ["r²SCAN relaxation in our DFT code, 20 runs (283 to 284 atoms): 42 to 168 s each on 16 vCPUs (AMD EPYC).", "search of the defect's forms with the learned potential PET-MAD, 6 runs (283 to 284 atoms): 332 to 948 s each on 16 vCPUs (AMD EPYC).", "r²SCAN single point with a search for lower states in our DFT code, 4 runs (283 to 284 atoms): 96 to 129 s each on 16 vCPUs (AMD EPYC).", "r²SCAN rough single points on the proposed forms in our DFT code, 16 runs (283 to 284 atoms): 34 to 132 s each on 16 vCPUs (AMD EPYC, AMD EPYC 9755, Intel Xeon, Intel Xeon 6975P-C).", "r²SCAN relaxation in our DFT code, 74 runs (283 to 284 atoms): 10 to 48 s each on one H100.", "relaxations with a learned potential, and not DFT, 23 runs (283 to 284 atoms): 7 to 32 s each on one shared H100.", "r²SCAN single point with a search for lower states in our DFT code, 14 runs (283 to 284 atoms): 11 to 15 s each on one H100.", "HSE06 relaxation in our DFT code, 6 runs (283 to 284 atoms): 188 to 584 s each on 16 vCPUs (AMD EPYC).", "HSE06 single point with a search for lower states in our DFT code, 12 runs (283 to 284 atoms): 31 to 50 s each on one H100.", "HSE06 relaxation in our DFT code, 14 runs (283 to 284 atoms): 14 to 29 s each on one H100.", "HISS single point with a search for lower states in our DFT code, 10 runs (283 to 284 atoms): 47 to 58 s each on one H100.", "HISS single point with a search for lower states in our DFT code (283 atoms): 56 s on one H200.", "TASK single point with a search for lower states in our DFT code, 10 runs (283 to 284 atoms): 11 to 18 s each on one H100.", "TASK single point with a search for lower states in our DFT code (283 atoms): 86 s on 16 vCPUs (AMD EPYC).", "r²SCAN displacements of hydrogen in our DFT code (284 atoms): 549 s on 16 vCPUs (Intel Xeon 6975P-C).", "HSE06 relaxation in our DFT code (284 atoms): 21 s on one H200.", "HSE06 single point with a search for lower states in our DFT code, 2 runs (284 atoms): 29 to 39 s each on one H200."]}